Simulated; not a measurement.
{"formula": "Li3NiFe3O8", "space_group": "R-3m", "property": "effective masses", "method": {"name": "r²SCAN+U without spin–orbit coupling or phonons, as the bare bands' conductivity masses, averaged over each edge's carriers at 300 K", "program": "The DFT code and BoltzTraP2 26.3.1", "known_error": "We have no test on magnets, whose masses depend strongly on the functional and the U."}, "notes": ["A carrier's mass is the harmonic mean over directions.", "The distance to the next band is the least at one k-point, among the states within 0.1 eV of the edge.", "The moments are held in their order, which a real crystal may have lost at 300 K. Another order, even of nearly the same energy, can halve or double a heavy mass.", "Values are capped at 50 mₑ. A heavier mass is only rough, and the interpolation's noise can make it far too light.", "These masses can depend strongly on the U, and with the same U two codes differed by a quarter in one of our tests. Real carriers in such a crystal may hop as small polarons, which are left out.", "The remaining notes are on the crystal's structure and ground state.", "In our tests on oxides, the gap in r²SCAN with a U missed measured ones by 0.5 eV on average, and was about as often too wide as too narrow.", "r²SCAN+U can choose the wrong magnetic order, or give one to a crystal that really has none."], "caution": "Some of these results are doubtful; see the notes after them.", "structure": {"cell": {"a": 5.851, "c": 14.414}, "sites": [["Li", "9d", 0.5, 0, 0.5], ["Ni", "3a", 0, 0, 0], ["Fe", "9e", 0.5, 0, 0], ["O", "6c", 0, 0, 0.2569], ["O", "18h", 0.1548, 0.8452, 0.0724]], "relaxed_in": "r²SCAN+U (U = 2.4 eV on Ni and 2.5 eV on Fe)", "starting_structure": "a calculated one from the Materials Project"}, "values": {"electron_mass_mₑ": 1.3, "electron_masses_by_direction_mₑ": {"in the ab plane": 1.0, "along c": 2.2}, "electron_density_of_states_mass_mₑ": 2.6, "effective_density_of_conduction_states_at_300_K_per_cm3": 1e+20, "distance_to_the_next_conduction_band_of_its_spin_eV": 0.32, "hole_mass_mₑ": 3.0, "hole_masses_by_direction_mₑ": {"in the ab plane": 2.0, "along c": "over 50"}, "hole_density_of_states_mass_mₑ": 6.4, "effective_density_of_valence_states_at_300_K_per_cm3": 4.1e+20, "distance_to_the_next_valence_band_of_its_spin_eV": 0.0}, "ground_state": {"method": "r²SCAN+U", "program": "dft", "energy_above_hull_meV_per_atom": 44, "magnetic_order": "antiferromagnetic"}, "notes_on_the_results": {"notes": ["Holes: 1.97 mₑ in the ab plane and 1700 along c, with a harmonic mean of 2.96. Their density-of-states mass, with all bands and valleys, is 6.41 mₑ. Two bands of one spin meet at the edge, to within 5 meV.", "The gap of these bands, 1.03 eV, is well under HSE06's, 2.19, but HSE06 can overstate the gaps of such compounds, so either may be the nearer.", "The magnetic cell is twice as large as the crystal's primitive cell. That folds the bands, so the next band can be the same one, brought from another wavevector."]}, "run_times": {"this_property": ["r²SCAN+U single point with band energies, 5 runs (30 atoms, 200 k-points, spin-polarised): from 10 s (bands at 28 k-points) to 2.6 min (bands at 320 k-points) on 16 vCPUs, summing to 8.1 min.", "BoltzTraP2, band interpolation and Boltzmann transport (30 atoms, 16 bands, 360 irreducible k-points): 10 s on 4 vCPUs (AMD EPYC).", "Together these used 2.2 vCPU-hours."]}}